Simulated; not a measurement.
{"formula": "LaAs3S6", "space_group": "P2_1/m", "property": "relaxed structure and formation energy", "method": {"name": "r²SCAN+rVV10", "program": "dft", "known_error": "On crystals of molecules or chains in our tests, it missed measured formation enthalpies by 0.07 eV per atom and volumes by 3% on average. Its competing phases and elements may have used one too. Put on one zero, their energies agreed within 0.13 meV per atom in nine of ten, but about one magnetic run in fifty ended in another state."}, "notes": ["The hull is built from a list of measured and predicted phases of these elements, in the same method. Most of those were relaxed by a learned potential and then loosely by DFT, which in a few left the potential's cell as it was.", "A label such as As1 counts that element's sites, in the structure's order.", "The formation energy is relative to double hcp La, grey As and orthorhombic S₈.", "Our list of phases has no other structure of this formula, so none was compared."], "caution": "Some of these results are doubtful; see the notes after them.", "structure": {"cell": {"a": 11.484, "b": 3.702, "c": 11.493, "beta": 107.48}, "sites": [["La", "2e", 0.1899, 0.25, 0.037], ["As", "2e", 0.3384, 0.25, 0.4563], ["As", "2e", 0.6128, 0.25, 0.1423], ["As", "2e", 0.9381, 0.25, 0.6994], ["S", "2e", 0.1354, 0.25, 0.4564], ["S", "2e", 0.2494, 0.25, 0.7958], ["S", "2e", 0.597, 0.25, 0.4084], ["S", "2e", 0.6069, 0.25, 0.9422], ["S", "2e", 0.764, 0.25, 0.751], ["S", "2e", 0.9744, 0.25, 0.1248]], "relaxed_in": "r²SCAN+rVV10", "before_relaxation": {"source": "a calculated one from the Open Quantum Materials Database", "space_group": "P2_1/m", "cell": {"a": 11.534, "b": 3.736, "c": 11.683, "beta": 108.31}, "sites": [["La", "2e", 0.1912, 0.25, 0.0368], ["As", "2e", 0.3415, 0.25, 0.4502], ["As", "2e", 0.6136, 0.25, 0.1423], ["As", "2e", 0.9372, 0.25, 0.7043], ["S", "2e", 0.1356, 0.25, 0.4492], ["S", "2e", 0.2465, 0.25, 0.7977], ["S", "2e", 0.5949, 0.25, 0.4132], ["S", "2e", 0.605, 0.25, 0.9427], ["S", "2e", 0.7605, 0.25, 0.7537], ["S", "2e", 0.975, 0.25, 0.1209]]}}, "values": {"formation_energy_eV_per_atom": -0.702, "energy_above_hull_meV_per_atom": 79, "cohesive_energy_eV_per_atom": 3.89, "band_gap_eV": 0.91, "gap_is_direct": false, "least_direct_gap_eV": 0.94, "density_g_per_cm3": 3.96, "volume_Å3_per_atom": 23.3, "magnetic_order": "none", "dimensions_of_bonding": 1, "is_polar": false, "nearest_neighbours_Å": {"As–S": 2.25, "La–S": 2.89}, "neighbours": {"La": "8 S at 2.89 to 3.05 Å and 2 La at 3.70 Å", "As1 and As2": "3 S at 2.28 to 2.40 Å [AsS₃ trigonal pyramid]", "As3": "5 S (1 at 2.25, 2 at 2.54 and 2 at 2.70 Å) [AsS₅ square pyramid]", "S1": "3 As (1 at 2.33 and 2 at 2.54 Å)", "S2": "2 As at 2.40 Å (101° apart) and 1 La at 3.05 Å", "S3": "2 As at 2.39 Å (102° apart)", "S4 and S5": "1 As at 2.25 to 2.28 Å and 2 La at 2.93 to 2.98 Å", "S6": "2 As at 2.70 Å and 3 La (2 at 2.89 and 1 at 2.94 Å)"}, "lowest_mixture_of_other_formulas": [{"formula": "As2S3", "space_group": "P2_1/c", "share_of_atoms": 0.5, "formation_energy_eV_per_atom": -0.172, "structure_is_from": "the Materials Project"}, {"formula": "LaAsS3", "space_group": "P2_1/m", "share_of_atoms": 0.5, "formation_energy_eV_per_atom": -1.39, "structure_is_by_analogy": true}], "energy_above_that_mixture_meV_per_atom": 79}, "notes_on_the_results": {"notes": ["DFT reaches this structure both by itself and after a learned potential has taken the relaxation's first steps. No distortion of lower symmetry was looked for, except any that an order of spins or orbitals brings, so the crystal may be unstable against one.", "Through its 8 S, La shares faces with 2 La, edges with 2 La and 5 As, and corners with 2 As. Through its 3 S, As1 shares corners with 4 As (As–S–As 97 to 102°). Through its 3 S, As2 shares edges with 2 La, and corners with 2 As (As–S–As 101°). Through its 5 S, As3 shares edges with 3 La and 2 As, and corners with 2 La and 2 As (As–S–As 97°).", "The strongest bonds, judged by their lengths, form chains, and the shortest contact between those is As–S at 3.04 Å.", "No moments survive from a start with parallel spins.", "The band gap is indirect, from a point near k = (0.24, 0, 0.4) to the zone-boundary point k = (0.5, 0, 0). At their nearest, the two edges' k-points lie 0.23 Å⁻¹ apart. The least direct gap lies at a point near k = (0.29, 0, 0.27). Here k is in the reciprocal axes of the conventional cell.", "At its size, the gap in r²SCAN+rVV10 is typically 20 to 40% too narrow, by our tests, and can be under half the real one."]}, "run_times": {"relaxation_and_ground_state": ["The learned potential PET-MAD, first guess at the structure, which DFT may not use (20 atoms): 22 s on 4 vCPUs (AMD EPYC).", "r²SCAN+rVV10 single point, 4 runs (20 atoms): from 10 s (20 k-points, spin-polarised) to 20 s (128 k-points) on 16 vCPUs (AMD EPYC), summing to 53 s.", "r²SCAN+rVV10 relaxation, 4 runs (20 atoms): from 13 s (24 k-points, 4 steps) to 44 s (42 k-points, 10 steps) on 16 vCPUs (AMD EPYC), summing to 91 s.", "r²SCAN+rVV10 single point with band energies, 3 runs (20 atoms, 56 k-points): from 15 s (bands at 33 k-points) to 28 s (bands at 110 k-points) on 16 vCPUs (AMD EPYC), summing to 62 s.", "Together these used 56 vCPU-minutes."]}}